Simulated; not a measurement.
{"formula": "Ca5Ge2Bi", "space_group": "I4/mcm", "property": "magnetic moments under pressure", "method": {"name": "r²SCAN, from cells of slightly less and more volume with the shape and atoms relaxed, at 0 K", "program": "dft", "known_error": "In our tests of r²SCAN on three strongly magnetic metals, the net moment's fall with pressure was within 12% of the measured one in two of them, but three times too small in YFe₂, and in 29 crystals whose d ln m/d ln V was 1 or more, another meta-GGA found no magnetic order in half, and typically differed by a factor of two in the rest."}, "notes": ["The values leave out spin–orbit coupling."], "caution": "The crystal's structure or ground state is in some doubt; see the notes after the results.", "values": {"log_moment_slope_with_log_volume": -0.33, "hydrostatic_bulk_modulus_GPa": 40.3}, "structure": {"cell": {"a": 7.861, "c": 14.858}, "sites": [["Ca", "4c", 0, 0, 0], ["Ca", "16l", 0.1676, 0.6676, 0.1386], ["Ge", "8h", 0.3796, 0.8796, 0], ["Bi", "4a", 0, 0, 0.25]], "relaxed_in": "r²SCAN", "starting_structure": "a calculated one from the Alexandria database"}, "ground_state": {"method": "r²SCAN", "program": "dft", "energy_above_hull_meV_per_atom": 0, "magnetic_order": "ferromagnetic", "kind_of_order_is_decided_in_this_method": false}, "notes_on_the_results": {"notes": ["With 2% less and more volume (steps of 0.02 in ln V), and the shape and atoms relaxed, in the same magnetic order, the pressure changes by +0.84 and −0.77 GPa, which is a bulk modulus of 40.3 GPa. Each 1% of volume changes a by 0.28% and c by 0.43%.", "The integral of the spin density's size, which is 0.12 μB per atom, changes by +0.65% when squeezed and by −0.69% when stretched, so d ln m/d ln V is −0.33. The net moment changes by +0.006 and −0.007 μB per formula unit.", "The remaining notes are on the crystal's structure and ground state.", "The magnetic order is undecided, since a rougher run with opposed spins, which are slight within the atomic spheres, ended near or below parallel spins and wasn't followed up. DFT often gives a metal weak moments that the real one lacks, so this one's may not be real."]}, "run_times": {"this_property": ["r²SCAN relaxation in a fixed cell, 5 runs (16 atoms, 200 k-points, spin-polarised): from 18 s (1 step) to 96 s (3 steps) on 16 vCPUs (Intel Xeon), summing to 4.9 min."]}}